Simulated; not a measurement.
{"formula": "SrCa3Au2", "space_group": "Pmc2_1", "property": "relaxed structure and formation energy", "method": {"name": "r²SCAN", "program": "our DFT code", "known_error": "On alloys and other crystals with few anions or none in our tests, it missed measured formation enthalpies by 0.05 eV per atom and volumes by 1.5% on average. Its competing phases and elements may have used any of our builds. Put on one zero, their energies agreed within 0.13 meV per atom in nine of ten, but about one magnetic run in fifty ended in another state."}, "notes": ["A learned potential took the relaxation's first steps, and DFT finished it. No distortion of lower symmetry was looked for, except any that an order of spins or orbitals brings, so the crystal may be unstable against one.", "The values with spin–orbit coupling rest on a further run, with no atom moved. All the others leave it out. In our tests on six compounds, our DFT code and VASP differed by 0.01 eV per atom on average in the coupling's effect on the formation energy.", "The hull is built from a list of measured and predicted phases of these elements, in the same method. Most of those were relaxed by a learned potential and then loosely by DFT, which in a few left the potential's cell as it was.", "In our tests the cohesive energies of 22 transition metals missed by 0.4 eV per atom on average, and a compound carries its elements' errors in proportion.", "The states at the Fermi level are averaged over about 0.1 eV.", "A label such as Ca1 counts that element's sites, in the structure's order.", "The formation energy is relative to fcc Sr (ferromagnetic in r²SCAN, unlike the real metal; the moments lower that metal by about 8 meV per Sr atom), fcc Ca and fcc Au.", "Our list of phases has no other structure of this formula, so none was compared."], "structure": {"cell": {"a": 4.69, "b": 9.558, "c": 8.057}, "sites": [["Sr", "2a", 0, 0.0831, 0], ["Ca", "2a", 0, 0.324, 0.3779], ["Ca", "2b", 0.5, 0.1891, 0.6675], ["Ca", "2b", 0.5, 0.4224, 0.0491], ["Au", "2a", 0, 0.3747, 0.7612], ["Au", "2b", 0.5, 0.1301, 0.289]], "relaxed_in": "r²SCAN", "before_relaxation": {"source": "a guess, made by putting other elements into another crystal's structure, and relaxing or resizing it with learned potentials", "space_group": "Pmc2_1", "cell": {"a": 4.738, "b": 9.481, "c": 7.976}, "sites": [["Sr", "2a", 0, 0.0807, 0], ["Ca", "2a", 0, 0.3242, 0.3817], ["Ca", "2b", 0.5, 0.1878, 0.6689], ["Ca", "2b", 0.5, 0.4195, 0.0522], ["Au", "2a", 0, 0.3718, 0.766], ["Au", "2b", 0.5, 0.1316, 0.2865]]}}, "values": {"formation_energy_eV_per_atom": -0.624, "energy_above_hull_meV_per_atom": 11, "cohesive_energy_eV_per_atom": 3.11, "band_gap_eV": 0.0, "states_at_fermi_level_per_eV_per_atom": 0.73, "unenhanced_sommerfeld_coefficient_mJ_per_K2_per_mol_of_atoms": 1.73, "density_g_per_cm3": 5.53, "volume_Å3_per_atom": 30.1, "magnetic_order": "none", "formation_energy_with_spin_orbit_eV_per_atom": -0.64, "band_gap_with_spin_orbit_eV": 0.0, "states_at_fermi_level_with_spin_orbit_per_eV_per_atom": 0.71, "dimensions_of_bonding": 3, "is_polar": true, "nearest_neighbours_Å": {"Ca–Au": 3.03, "Sr–Au": 3.34}, "neighbours": {"Sr": "5 Au (2 at 3.34, 1 at 3.39 and 2 at 3.54 Å) and 8 Ca at 3.70 to 4.02 Å", "Ca1": "4 Au (1 at 3.03, 2 at 3.07 and 1 at 3.13 Å), 6 Ca (2 at 3.55, 2 at 3.64 and 2 at 3.66 Å) and 2 Sr at 3.82 and 4.01 Å [distorted cuboctahedron]", "Ca2": "4 Au (2 at 3.04, 1 at 3.10 and 1 at 3.20 Å), 4 Ca (2 at 3.55, 1 at 3.80 and 1 at 3.83 Å) and 4 Sr (2 at 3.70 and 2 at 3.75 Å) [distorted cuboctahedron]", "Ca3": "5 Au (2 at 3.33, 1 at 3.40 and 2 at 3.49 Å), 6 Ca at 3.64 to 3.83 Å and 2 Sr at 4.02 Å", "Au1": "8 Ca at 3.03 to 3.49 Å and 1 Sr at 3.39 Å", "Au2": "5 Ca at 3.07 to 3.40 Å and 4 Sr (2 at 3.34 and 2 at 3.54 Å)"}, "lowest_mixture_of_other_formulas": [{"formula": "SrCaAu", "space_group": "Pbca", "share_of_atoms": 0.5, "formation_energy_eV_per_atom": -0.623, "structure_is_from": "Alexandria"}, {"formula": "Ca7Au3", "space_group": "Pnma", "share_of_atoms": 0.278, "formation_energy_eV_per_atom": -0.596, "structure_is_by_analogy": true}, {"formula": "Ca5Au3", "space_group": "I4/mcm", "share_of_atoms": 0.222, "formation_energy_eV_per_atom": -0.71, "structure_is_from": "the Materials Project"}], "energy_above_that_mixture_meV_per_atom": 11}, "notes_on_the_results": {"notes": ["The Ca₇Au₃ in the mixture lies 2 meV per atom below a measured form, which is in space group Pbca (COD 1510484).", "The relaxed crystal is itself among the listed phases, one built by analogy with a form of SrCa₃Cd₂.", "No lower state came from starting with parallel or opposed spins."]}, "run_times": {"relaxation_and_ground_state": ["The learned potential PET-MAD, first guess at the structure, which DFT may not use (12 atoms): 14 s on 4 vCPUs (AMD EPYC).", "Our DFT code, r²SCAN single point, 8 runs (12 atoms): from 20 s (96 k-points, light settings) to 78 s (96 k-points, spin-polarised, light settings) on 4 vCPUs (AMD EPYC), summing to 8.0 min.", "Our DFT code, r²SCAN single point, 4 runs (12 atoms): from 10 s to 26 s (both of those: 96 k-points, spin-polarised, light settings) on 16 vCPUs (AMD EPYC), summing to 76 s.", "Our DFT code, r²SCAN relaxation (12 atoms, 108 k-points, 5 steps): 21 s on 16 vCPUs (AMD EPYC).", "Our DFT code, r²SCAN single point with band energies (12 atoms, 120 k-points, bands at 142 k-points): 29 s on 16 vCPUs (AMD EPYC).", "Our DFT code, r²SCAN single point with density of states (12 atoms, 72 k-points, 576-point k-mesh for the density of states): 25 s on 16 vCPUs (AMD EPYC).", "Our DFT code, r²SCAN+SOC single point with density of states (12 atoms, 72 k-points, 576-point k-mesh for the density of states): 77 s on 16 vCPUs (AMD EPYC).", "Together these used 94 vCPU-minutes."]}}